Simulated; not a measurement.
{"material": "amorphous Sn₅₀Ge₃₀Zn₂₀ oxide", "nominal_atomic_percent": {"Ge": 10.71, "O": 64.29, "Sn": 17.86, "Zn": 7.14}, "how_its_cells_were_made": "The learned potential PET-MAD-S 1.6 cooled 6 melts of about 101 atoms (starting temperature 3400 to 4000 K) at 75 to 89 K/ps, with its pressure corrected to DFT's, to 45% of their starting temperature, and then to 300 K in a few ps. VASP, in r²SCAN+rVV10 without spin, then relaxed each glass's atoms and volume at 0 K. Springs kept the hot anions from pairing. So fast a quench leaves more disorder than a real glass has, and the composition may really crystallise or unmix.", "cell": "Number 3 of 6. One cell's values scatter about the glass's.", "atoms_in_the_cell": {"Ge": 10, "O": 63, "Sn": 18, "Zn": 7}, "structure": {"method": "A learned potential's quench, last relaxed in r²SCAN+rVV10 by our DFT code.", "cubic_cell_side_angstrom": 10.636, "positions_angstrom": {"Ge": [[4.22, 4.43, 9.42], [3.62, 8.39, 0.07], [9.89, 9.69, 1.66], [5.6, 6.87, 8.81], [9.53, 4.78, 8.69], [9.97, 1.87, 10.55], [2.28, 10.63, 7.04], [7.34, 9.97, 3.28], [7.36, 0.49, 9.23], [6.74, 3.35, 8.28]], "O": [[0.6, 10.09, 6.91], [5.55, 2.94, 2.0], [7.87, 4.12, 9.29], [1.42, 4.02, 5.72], [1.92, 1.76, 6.93], [4.6, 5.53, 7.96], [10.25, 10.6, 0.05], [0.1, 1.59, 8.9], [9.65, 3.57, 7.28], [7.06, 1.63, 7.79], [0.93, 5.83, 0.84], [7.08, 10.01, 5.07], [9.23, 1.02, 5.98], [3.36, 1.56, 3.32], [0.91, 8.54, 4.86], [8.74, 0.55, 3.34], [10.19, 3.68, 10.28], [1.8, 1.71, 0.43], [8.11, 3.75, 1.67], [9.83, 5.82, 2.94], [9.79, 3.49, 4.45], [3.69, 8.93, 3.47], [2.77, 3.78, 8.54], [6.32, 7.2, 7.18], [5.91, 10.61, 9.88], [5.84, 0.15, 2.83], [4.73, 7.12, 4.89], [7.13, 2.64, 4.35], [7.14, 7.71, 9.44], [5.63, 8.32, 1.06], [4.47, 4.29, 4.98], [2.25, 6.91, 6.61], [6.7, 4.03, 6.68], [3.58, 10.0, 0.7], [9.01, 8.43, 5.9], [1.84, 8.47, 10.14], [8.67, 5.96, 7.56], [8.01, 9.82, 1.44], [0.72, 1.17, 4.44], [3.37, 7.23, 1.36], [5.57, 5.56, 10.19], [7.63, 6.13, 1.46], [9.47, 8.92, 3.38], [9.29, 6.07, 10.07], [0.85, 10.31, 2.24], [4.9, 5.58, 2.51], [5.13, 1.37, 5.42], [5.3, 3.04, 9.23], [2.73, 0.18, 8.75], [3.3, 9.77, 5.96], [1.6, 3.83, 2.71], [10.16, 6.14, 5.38], [4.29, 7.95, 9.16], [2.2, 6.25, 3.63], [9.75, 8.11, 0.78], [3.47, 4.27, 0.37], [7.41, 5.78, 4.79], [8.22, 1.58, 10.29], [10.21, 2.16, 1.76], [8.28, 9.95, 8.3], [10.21, 8.17, 8.42], [7.06, 8.11, 3.25], [0.59, 5.59, 8.52]], "Sn": [[0.17, 2.44, 6.04], [2.79, 7.9, 4.97], [7.13, 1.19, 5.79], [0.69, 5.03, 4.17], [0.43, 7.1, 9.94], [2.7, 5.4, 1.81], [6.23, 4.67, 1.32], [10.27, 10.07, 4.99], [9.61, 5.05, 1.11], [8.25, 7.91, 7.71], [8.77, 7.15, 4.21], [1.51, 1.72, 2.56], [2.06, 2.05, 9.08], [7.6, 7.95, 0.73], [8.68, 2.51, 3.1], [5.02, 7.57, 2.85], [5.65, 5.62, 5.86], [4.97, 2.74, 3.91]], "Zn": [[4.24, 10.6, 4.29], [10.25, 10.21, 8.61], [2.03, 5.1, 7.22], [0.37, 7.5, 6.64], [1.7, 10.32, 0.34], [5.34, 0.08, 1.02], [8.63, 4.72, 5.97]]}}, "density": {"method": "The volume that VASP's r²SCAN+rVV10 gave after the learned potential's quench.", "known_error": "It was 4% from the measured density (root mean square) in 45 oxide glasses and dense films.", "g_per_cm3": 5.97}, "thermal_conductivity": {"method": "Calculated by the harmonic theory of Allen and Feldman, in r²SCAN+rVV10 without spin, by our plane-wave PAW DFT code. That relaxed the cell's atoms again at its volume, to 0.003 eV/Å, and found its force constants by perturbation theory, at 500 eV and Γ. They were interpolated to 4×4×4 wavevectors, with the long-ranged forces of the Born charges. A mode's diffusivity sums its couplings to the others by the heat flux, and we gave that sum's delta function a Gaussian's standard deviation of 1.1 meV, which is four spacings of the lower half of the modes. The modes have Bose–Einstein statistics, and the structure is frozen at every temperature. Anharmonicity, the long free paths of sound waves, any electrons' heat and a film's interfaces are left out.", "known_error": "It usually reads low, and it failed its check on films. For about 55 bulk oxide glasses at room temperature, it gave a median 0.8 of the measured value, and 0.65 to 1.1 for eight in ten. About a quarter of those were measured as diffusivities, which we multiplied by our own heat capacities. For 19 oxide and nitride films the median was 0.8 too, but that range was 0.5 to 1.6, and it predicted the changes between one laboratory's films no better than assuming none. In–Zn and In–Ga–Zn oxides read 0.45 to 0.75, and no oxide of Hf or Zr could be checked. Other temperatures are nearly unchecked, and the cold values can be much lower still, as Si₃N₄'s was at 100 K.", "cautions": ["Some of these results are doubtful; see the notes after them."], "at_300_k_w_per_m_k": 0.772, "along_x_y_and_z_at_300_k_w_per_m_k": [0.735, 0.823, 0.759], "by_temperature_w_per_m_k": {"100 K": 0.414, "150 K": 0.555, "200 K": 0.654, "250 K": 0.723, "300 K": 0.772, "400 K": 0.833, "500 K": 0.867, "600 K": 0.887}, "notes_on_the_results": {"cautions": ["In this cell, the Bragg reflections are near or over our limit for a glass, so there may be some crystalline order."]}}, "dielectric_response": {"method": "Perturbation theory in r²SCAN+rVV10 by our DFT code, on a shifted 2×2×2 mesh, with the ions' part from the harmonic modes at Γ. One soft mode can dominate that part in a cell.", "known_error": "These weren't themselves checked against measurements. In 356 oxide cells both constants were a median 2% above those of a method in VASP, whose static constant erred by about 25% against measured oxides. That one was 1.6 to 1.8 times too high for five of nine films with much La or Zr, and only 0.4 to 0.6 of the four highest measured constants, those of Nb₂O₅, SrTa₂O₆, LaLuO₃ and a bismuth borate.", "electronic_dielectric_constant": 4.05, "static_dielectric_constant": 13.3, "mean_born_charges_e": {"Ge": 3.64, "O": -2.0, "Sn": 4.1, "Zn": 2.23}}, "run_times": ["r²SCAN+rVV10 relaxation, perturbation theory with a field and Allen–Feldman sums in our DFT code (98 atoms): 569 s on 16 vCPUs (AMD EPYC)."]}